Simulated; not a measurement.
{"formula": "Y2Si2O7", "space_group": "P2_1/m", "property": "infrared spectrum", "method": {"name": "r²SCAN, from the harmonic vibrations at Γ and the Born charges", "program": "dft", "known_error": "In our tests of r²SCAN on 200 measured infrared and Raman lines of 41 crystals, half of the frequencies were within 1.6% and nine in ten within 7%, soft ones worst, but no intensity was compared with a measurement."}, "notes": ["By symmetry, the optical modes are 16Ag + 11Bg, seen in Raman spectra alone; and 16Au + 20Bu, seen in infrared spectra alone.", "Only a few kinds of bond are examined in naming a mode's motion, so it may also stretch others.", "The lines are at their harmonic, transverse frequencies. Stability away from Γ wasn't calculated. Intensities are areas, averaged over directions and for a mole of the formula as it's written. A relative one has the largest as 100, and is null where symmetry forbids the line. Brackets give the direction of the field that is absorbed. Only the main shares of the kinetic energy are given.", "The remaining notes are on the crystal's structure and ground state.", "The gap in r²SCAN is typically 20 to 30% too narrow, by our tests."], "caution": "Some of these results are doubtful; see the notes after them.", "structure": {"cell": {"a": 5.061, "b": 8.052, "c": 7.369, "beta": 106.94}, "sites": [["Y", "2a", 0, 0, 0], ["Y", "2d", 0.5, 0, 0.5], ["Si", "2e", 0.0246, 0.25, 0.6057], ["Si", "2e", 0.6011, 0.25, 0.1829], ["O", "2e", 0.3154, 0.25, 0.5568], ["O", "2e", 0.758, 0.25, 0.414], ["O", "2e", 0.819, 0.25, 0.0611], ["O", "4f", 0.0361, 0.58, 0.2982], ["O", "4f", 0.4223, 0.0822, 0.1703]], "relaxed_in": "r²SCAN", "starting_structure": "a calculated one from the Materials Project"}, "values": {"infrared_active_lines": 36, "strongest_line_cm-1": 954, "its_intensity_km_per_mol": 1488, "total_intensity_km_per_mol": 8657, "highest_polar_longitudinal_frequency_cm-1": 1114, "lines": [{"frequency_cm-1": 55, "symmetry": "Au (∥ b)", "relative_intensity": 1, "raman_active": false, "kinetic_energy": "O 54%, Y 46%", "motion": "stretches Y–O"}, {"frequency_cm-1": 87, "symmetry": "Au (∥ b)", "relative_intensity": 0, "raman_active": false, "kinetic_energy": "Y 64%, O 29%"}, {"frequency_cm-1": 103, "symmetry": "Au (∥ b)", "relative_intensity": 0, "raman_active": false, "kinetic_energy": "Y 88%"}, {"frequency_cm-1": 116, "symmetry": "Bu (⊥ b)", "relative_intensity": 4, "raman_active": false, "kinetic_energy": "Y 78%, O 18%"}, {"frequency_cm-1": 120, "symmetry": "Au (∥ b)", "relative_intensity": 0, "raman_active": false, "kinetic_energy": "Y 84%, O 16%"}, {"frequency_cm-1": 143, "symmetry": "Au (∥ b)", "relative_intensity": 0, "raman_active": false, "kinetic_energy": "O 52%, Y 43%"}, {"frequency_cm-1": 147, "symmetry": "Bu (⊥ b)", "relative_intensity": 15, "raman_active": false, "kinetic_energy": "Y 73%, O 18%", "motion": "stretches Y–O"}, {"frequency_cm-1": 157, "symmetry": "Au (∥ b)", "relative_intensity": 4, "raman_active": false, "kinetic_energy": "O 56%, Y 44%"}, {"frequency_cm-1": 158, "symmetry": "Bu (⊥ b)", "relative_intensity": 15, "raman_active": false, "kinetic_energy": "O 48%, Y 39%", "motion": "stretches Y–O"}, {"frequency_cm-1": 169, "symmetry": "Bg", "relative_intensity": null, "raman_active": true, "kinetic_energy": "O 74%, Si 26%", "motion": "shifts Si₂O₇ groups"}, {"frequency_cm-1": 171, "symmetry": "Ag", "relative_intensity": null, "raman_active": true, "kinetic_energy": "O 79%, Si 21%"}, {"frequency_cm-1": 179, "symmetry": "Bg", "relative_intensity": null, "raman_active": true, "kinetic_energy": "O 78%, Si 22%", "motion": "turns Si₂O₇ groups"}, {"frequency_cm-1": 187, "symmetry": "Bu (⊥ b)", "relative_intensity": 8, "raman_active": false, "kinetic_energy": "O 53%, Y 44%"}, {"frequency_cm-1": 192, "symmetry": "Au (∥ b)", "relative_intensity": 12, "raman_active": false, "kinetic_energy": "Y 52%, O 39%"}, {"frequency_cm-1": 196, "symmetry": "Ag", "relative_intensity": null, "raman_active": true, "kinetic_energy": "O 74%, Si 26%", "motion": "shifts Si₂O₇ groups"}, {"frequency_cm-1": 197, "symmetry": "Au (∥ b)", "relative_intensity": 5, "raman_active": false, "kinetic_energy": "Y 74%, O 17%"}, {"frequency_cm-1": 204, "symmetry": "Bg", "relative_intensity": null, "raman_active": true, "kinetic_energy": "O 99%", "motion": "bends Si₂O₇ groups"}, {"frequency_cm-1": 209, "symmetry": "Ag", "relative_intensity": null, "raman_active": true, "kinetic_energy": "O 87%"}, {"frequency_cm-1": 229, "symmetry": "Bu (⊥ b)", "relative_intensity": 35, "raman_active": false, "kinetic_energy": "Y 52%, O 41%"}, {"frequency_cm-1": 236, "symmetry": "Bu (⊥ b)", "relative_intensity": 2, "raman_active": false, "kinetic_energy": "O 79%, Y 16%", "motion": "turns Si₂O₇ groups"}, {"frequency_cm-1": 253, "symmetry": "Bu (⊥ b)", "relative_intensity": 5, "raman_active": false, "kinetic_energy": "Y 92%"}, {"frequency_cm-1": 254, "symmetry": "Ag", "relative_intensity": null, "raman_active": true, "kinetic_energy": "O 74%, Si 26%", "motion": "shifts Si₂O₇ groups"}, {"frequency_cm-1": 255, "symmetry": "Bu (⊥ b)", "relative_intensity": 10, "raman_active": false, "kinetic_energy": "Y 63%, O 33%"}, {"frequency_cm-1": 256, "symmetry": "Au (∥ b)", "relative_intensity": 22, "raman_active": false, "kinetic_energy": "O 70%, Y 25%", "motion": "stretches Y–O"}, {"frequency_cm-1": 262, "symmetry": "Bg", "relative_intensity": null, "raman_active": true, "kinetic_energy": "O 97%", "motion": "bends Si₂O₇ groups"}, {"frequency_cm-1": 266, "symmetry": "Au (∥ b)", "relative_intensity": 2, "raman_active": false, "kinetic_energy": "O 86%", "motion": "bends Si₂O₇ groups"}, {"frequency_cm-1": 326, "symmetry": "Ag", "relative_intensity": null, "raman_active": true, "kinetic_energy": "O 84%, Si 16%", "motion": "bends Si₂O₇ groups"}, {"frequency_cm-1": 332, "symmetry": "Bu (⊥ b)", "relative_intensity": 6, "raman_active": false, "kinetic_energy": "O 80%", "motion": "bends Si₂O₇ groups"}, {"frequency_cm-1": 361, "symmetry": "Bu (⊥ b)", "relative_intensity": 6, "raman_active": false, "kinetic_energy": "O 81%", "motion": "bends Si₂O₇ groups"}, {"frequency_cm-1": 362, "symmetry": "Bg", "relative_intensity": null, "raman_active": true, "kinetic_energy": "O 85%, Si 15%", "motion": "turns Si₂O₇ groups"}, {"frequency_cm-1": 363, "symmetry": "Ag", "relative_intensity": null, "raman_active": true, "kinetic_energy": "O 91%", "motion": "bends Si₂O₇ groups"}, {"frequency_cm-1": 370, "symmetry": "Bu (⊥ b)", "relative_intensity": 5, "raman_active": false, "kinetic_energy": "O 87%", "motion": "bends Si₂O₇ groups"}, {"frequency_cm-1": 381, "symmetry": "Au (∥ b)", "relative_intensity": 0, "raman_active": false, "kinetic_energy": "O 85%", "motion": "bends Si₂O₇ groups"}, {"frequency_cm-1": 418, "symmetry": "Bg", "relative_intensity": null, "raman_active": true, "kinetic_energy": "O 91%", "motion": "bends Si₂O₇ groups"}, {"frequency_cm-1": 422, "symmetry": "Au (∥ b)", "relative_intensity": 14, "raman_active": false, "kinetic_energy": "O 98%", "motion": "bends Si₂O₇ groups"}, {"frequency_cm-1": 423, "symmetry": "Bu (⊥ b)", "relative_intensity": 23, "raman_active": false, "kinetic_energy": "O 64%, Si 33%", "motion": "bends Si₂O₇ groups"}, {"frequency_cm-1": 428, "symmetry": "Ag", "relative_intensity": null, "raman_active": true, "kinetic_energy": "O 83%, Si 17%", "motion": "bends Si₂O₇ groups"}, {"frequency_cm-1": 435, "symmetry": "Ag", "relative_intensity": null, "raman_active": true, "kinetic_energy": "O 78%, Si 22%", "motion": "bends Si₂O₇ groups"}, {"frequency_cm-1": 468, "symmetry": "Bg", "relative_intensity": null, "raman_active": true, "kinetic_energy": "O 90%", "motion": "bends Si₂O₇ groups"}, {"frequency_cm-1": 486, "symmetry": "Bu (⊥ b)", "relative_intensity": 37, "raman_active": false, "kinetic_energy": "O 57%, Si 39%", "motion": "bends Si₂O₇ groups"}, {"frequency_cm-1": 492, "symmetry": "Ag", "relative_intensity": null, "raman_active": true, "kinetic_energy": "O 63%, Si 37%", "motion": "bends Si₂O₇ groups"}, {"frequency_cm-1": 499, "symmetry": "Bu (⊥ b)", "relative_intensity": 9, "raman_active": false, "kinetic_energy": "O 64%, Si 33%", "motion": "bends Si₂O₇ groups"}, {"frequency_cm-1": 501, "symmetry": "Ag", "relative_intensity": null, "raman_active": true, "kinetic_energy": "O 67%, Si 33%", "motion": "bends Si₂O₇ groups"}, {"frequency_cm-1": 526, "symmetry": "Au (∥ b)", "relative_intensity": 9, "raman_active": false, "kinetic_energy": "O 67%, Si 28%", "motion": "bends Si₂O₇ groups"}, {"frequency_cm-1": 542, "symmetry": "Bg", "relative_intensity": null, "raman_active": true, "kinetic_energy": "O 83%, Si 17%", "motion": "bends Si₂O₇ groups"}, {"frequency_cm-1": 545, "symmetry": "Au (∥ b)", "relative_intensity": 20, "raman_active": false, "kinetic_energy": "O 71%, Si 26%", "motion": "bends Si₂O₇ groups"}, {"frequency_cm-1": 616, "symmetry": "Bg", "relative_intensity": null, "raman_active": true, "kinetic_energy": "O 86%", "motion": "bends Si₂O₇ groups"}, {"frequency_cm-1": 649, "symmetry": "Bu (⊥ b)", "relative_intensity": 2, "raman_active": false, "kinetic_energy": "Si 63%, O 36%", "motion": "stretches Si–O symmetrically"}, {"frequency_cm-1": 658, "symmetry": "Ag", "relative_intensity": null, "raman_active": true, "kinetic_energy": "Si 58%, O 42%", "motion": "stretches Si–O symmetrically"}, {"frequency_cm-1": 859, "symmetry": "Ag", "relative_intensity": null, "raman_active": true, "kinetic_energy": "O 89%", "motion": "stretches Si–O"}, {"frequency_cm-1": 861, "symmetry": "Bu (⊥ b)", "relative_intensity": 42, "raman_active": false, "kinetic_energy": "O 89%", "motion": "stretches Si–O"}, {"frequency_cm-1": 909, "symmetry": "Bu (⊥ b)", "relative_intensity": 10, "raman_active": false, "kinetic_energy": "O 79%, Si 20%", "motion": "stretches Si–O symmetrically"}, {"frequency_cm-1": 927, "symmetry": "Ag", "relative_intensity": null, "raman_active": true, "kinetic_energy": "O 79%, Si 21%", "motion": "stretches Si–O"}, {"frequency_cm-1": 954, "symmetry": "Au (∥ b)", "relative_intensity": 100, "raman_active": false, "kinetic_energy": "O 58%, Si 42%", "motion": "stretches Si–O antisymmetrically"}, {"frequency_cm-1": 965, "symmetry": "Bu (⊥ b)", "relative_intensity": 91, "raman_active": false, "kinetic_energy": "O 56%, Si 44%", "motion": "stretches Si–O antisymmetrically"}, {"frequency_cm-1": 967, "symmetry": "Bu (⊥ b)", "relative_intensity": 38, "raman_active": false, "kinetic_energy": "O 59%, Si 41%", "motion": "stretches Si–O antisymmetrically"}, {"frequency_cm-1": 967, "symmetry": "Ag", "relative_intensity": null, "raman_active": true, "kinetic_energy": "O 57%, Si 43%", "motion": "stretches Si–O antisymmetrically"}, {"frequency_cm-1": 972, "symmetry": "Bg", "relative_intensity": null, "raman_active": true, "kinetic_energy": "O 58%, Si 42%", "motion": "stretches Si–O antisymmetrically"}, {"frequency_cm-1": 980, "symmetry": "Ag", "relative_intensity": null, "raman_active": true, "kinetic_energy": "O 65%, Si 35%", "motion": "stretches Si–O antisymmetrically"}, {"frequency_cm-1": 991, "symmetry": "Au (∥ b)", "relative_intensity": 4, "raman_active": false, "kinetic_energy": "O 59%, Si 41%", "motion": "stretches Si–O antisymmetrically"}, {"frequency_cm-1": 1063, "symmetry": "Bg", "relative_intensity": null, "raman_active": true, "kinetic_energy": "O 58%, Si 42%", "motion": "stretches Si–O antisymmetrically"}, {"frequency_cm-1": 1081, "symmetry": "Bu (⊥ b)", "relative_intensity": 27, "raman_active": false, "kinetic_energy": "O 87%", "motion": "stretches Si–O antisymmetrically"}, {"frequency_cm-1": 1082, "symmetry": "Ag", "relative_intensity": null, "raman_active": true, "kinetic_energy": "O 86%", "motion": "stretches Si–O antisymmetrically"}]}, "ground_state": {"method": "r²SCAN", "program": "dft", "energy_above_hull_meV_per_atom": 33, "magnetic_order": "none"}, "notes_on_the_results": {"notes": ["The second strongest line, at 965 cm⁻¹, is 91% as strong as the strongest, so a small error could make them change places.", "The Born charges, as means over directions and each element's atoms, are 3.86 for Y, 3.16 for Si and −2.00 for O. A line's dipole needn't follow from the mean Born charges, since their principal values run from −2.87 to −1.08 for O.", "The remaining notes are on the crystal's structure and ground state.", "The crystal lies 33 meV per atom above another structure of this formula, a measured one (COD 2013549) in space group C2/m."]}, "run_times": {"this_property": ["r²SCAN DFPT Γ-point phonons, permittivity and Born charges with their ground state (22 atoms, 36 k-points, further k-points of its own for the field's response): 39 s on 16 vCPUs (AMD EPYC)."]}}